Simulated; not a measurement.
{"formula": "CaFeSi2O6", "space_group": "C2/c", "property": "vacancy", "of": {"defect": "Fe vacancy", "charge": 0}, "method": {"name": "r²SCAN+U (U = 2.5 eV on Fe) supercell, relaxed in a fixed cell", "program": "dft", "known_error": ""}, "notes": ["Only the neutral defect was calculated, though in a crystal with a gap a charged one may cost less.", "The remaining notes are on the crystal's structure and ground state.", "In our tests on oxides, the gap in r²SCAN with a U missed measured ones by 0.5 eV on average, and was about as often too wide as too narrow.", "r²SCAN+U can choose the wrong magnetic order, or give one to a crystal that really has none."], "values": {"formation_energy_with_its_atom_put_in_its_element_eV": null, "element_as": null, "change_of_net_moment_muB": null}, "structure": {"cell": {"a": 9.848, "b": 9.034, "c": 5.256, "beta": 104.67}, "sites": [["Ca", "4e", 0, 0.1999, 0.25], ["Fe", "4e", 0, 0.5912, 0.25], ["Si", "8f", 0.2117, 0.0926, 0.7658], ["O", "8f", 0.1199, 0.4085, 0.1546], ["O", "8f", 0.1359, 0.2461, 0.6751], ["O", "8f", 0.1499, 0.0197, 0.006]], "relaxed_in": "r²SCAN+U (U = 2.5 eV on Fe)", "starting_structure": "a measured one from the Crystallography Open Database"}, "ground_state": {"method": "r²SCAN+U", "program": "dft", "energy_above_hull_meV_per_atom": 0, "magnetic_order": "antiferromagnetic"}, "notes_on_the_results": {"notes": ["Its energy isn't settled. It changes how the orbitals are filled over 5.0 Å away, so the supercell has left the crystal's state. In a supercell of 120 atoms that repeats every 10.5 Å, the calculation gave 2.24 eV for the vacancy, against Fe's fitted energy. The vacancy is set against the supercell relaxed without it, which lies 0.07 eV under the undistorted crystal. The cell's net moment changed by 2.00 μB. A lone vacancy's energy in this crystal may be very different, so nothing here counts as a value. A learned potential (PET-OMat) gave DFT its first guess. Four further starting structures for DFT had a new bond between two of the vacancy's anions, or one anion moved into the empty site. Those gave no clearly lower form."]}, "run_times": {"this_property": ["The learned potential PET-OMat, relaxations of a supercell with a vacancy (119 atoms, 1 defect position): 2.9 min on 16 vCPUs (AMD EPYC).", "r²SCAN+U relaxation in a fixed cell, 16 runs (4 k-points, spin-polarised): from 3.3 min (119 atoms, 10 steps) to 11 min (119 atoms, 25 steps) on 16 vCPUs (AMD EPYC), summing to 2.0 h.", "r²SCAN+U single point (40 atoms, 12 k-points, spin-polarised): 23 s on 4 vCPUs (AMD EPYC).", "r²SCAN+U single point, 3 runs (spin-polarised): from 43 s (40 atoms, 36 k-points) to 2.8 min (120 atoms, 12 k-points) on 16 vCPUs (AMD EPYC), summing to 5.7 min.", "Together these used 34 vCPU-hours.", "Its runs, timed or not, include those on the perfect crystal, but not any shared ones behind its element's energy."]}}